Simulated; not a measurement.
{"material": "amorphous Zn₅₇In₁₈Ga₁₇Sn₈ oxide", "family": "amorphous oxide semiconductors", "design": {"base": "Zn", "second": "Sn", "second_percent": 8, "third": "Ga", "third_percent": 17, "fourth": "In", "fourth_percent": 18}, "nominal_atomic_percent": {"Ga": 7.54, "In": 7.98, "O": 55.65, "Sn": 3.55, "Zn": 25.28}, "method": "One cell of this glass, which learned potentials quenched from the melt and DFT then relaxed. One cell's values scatter about the glass's. Springs kept the hot anions from pairing. So fast a quench leaves more disorder than a real glass has, and the composition may really crystallise or unmix. VASP then calculated the cells in r²SCAN+rVV10 at one k-point, without spin. A cell counts as relaxed if no force is over 0.15 eV/Å. A learned potential proposes how the ions follow a strain or a field, and directions in which it slides are pinned. That can leave one cell's modulus a fifth too high. The moduli are Voigt's averages, an upper bound. Neighbours are counted within 1.32 times the cation's usual distance to its three nearest anions, and their means are over the cations. The mean bond length averages each kind of bond's median. The formation energy is from the elements' crystals and molecules, whose runs had their own cutoff and k-meshes, with no correction. The electrons' responses are plain r²SCAN's. ε∞ is from our DFT code, by perturbation theory on a 3×3×3 mesh, with the cells as VASP had relaxed them. The ions' part of κ is VASP's, with Born charges from a finite field at one k-point. The spectrum is VASP's, of independent electrons on a 3×3×3 mesh, with the empty bands raised by HSE06's shift. Tauc's line is fitted where α is 30,000 to 200,000 per cm, and no gap is given where it ends well below the cells' lowest transitions. The index is at 633 nm, from our DFT code's ε∞, with that spectrum's dispersion.", "check_against_measurements": {"summary": "Against measurements on dense films and bulk glasses of oxides and oxynitrides, this method's mean error, and its root-mean-square error in a change, were: density 1% low and 5% (45 cases); Young's modulus 18% low and 21% (29 cases); index 1% high and 3% (34 cases); dielectric constant κ 3% low and 37% (76 cases); Tauc gap 13% low and 23% (31 cases, and 1 with no value). Over amorphous materials of all sorts, they were 1% high and 2% for 50 bond lengths, and 1% high and 13% for 53 coordination numbers. No formation energy or thermal conductivity was compared. Those cases had ε∞ from VASP's finite field at one k-point, so the index and κ with our DFT code's ε∞ haven't been compared with measurements.", "properties": {"density": {"bar": "met", "least_change_taken_as_resolved": "12%"}, "Young's modulus": {"bar": "missed, with an error in a change of 21% (23% among films), against a bar of 11% and 64% for predicting no change", "least_change_taken_as_resolved": "26%"}, "refractive index": {"bar": "missed, with an error in a change of 4.1% among films, against a bar of 3.5% and 19% for predicting no change", "least_change_taken_as_resolved": "7%"}, "dielectric constant κ": {"bar": "missed, with an error in a change of 37% (45% among films), against a bar of 15% and 90% for predicting no change", "least_change_taken_as_resolved": "57%"}, "mean bond length": {"bar": "missed, with an error in a change of 2.7% among films, against a bar of 2% and 22% for predicting no change", "least_change_taken_as_resolved": "4%"}, "mean coordination number": {"bar": "missed, with an error in a change of 13% (15% among films), against a bar of 10% and 69% for predicting no change", "least_change_taken_as_resolved": "17%"}}}, "atoms_in_the_cell": {"Ga": 6, "In": 8, "O": 54, "Sn": 4, "Zn": 25}, "density_g_per_cm3": 5.72, "youngs_modulus_gpa": 90.222, "mean_coordination": 4.581, "mean_bond_length_angstrom": 2.007, "formation_energy_ev_per_atom": -1.665, "static_dielectric_constant": 12.42, "refractive_index": 2.083, "bulk_modulus_gpa": 83.589, "shear_modulus_gpa": 34.172, "electronic_dielectric_constant": 4.095, "hse06_gap_between_levels_at_gamma_ev": 2.169, "failures": [], "structure_from_the_learned_potential": {"cubic_cell_side_angstrom": 10.824, "positions_angstrom": {"Ga": [[7.447, 8.823, 10.024], [5.129, 7.566, 4.634], [5.159, 9.786, 6.614], [5.27, 3.837, 6.138], [9.532, 7.407, 5.721], [0.989, 7.698, 7.956]], "In": [[10.207, 4.506, 5.14], [10.493, 9.894, 3.341], [4.789, 9.0, 1.644], [10.315, 1.868, 0.662], [4.429, 5.037, 2.388], [2.82, 10.17, 9.488], [3.641, 1.386, 6.567], [8.351, 10.641, 5.672]], "O": [[2.583, 1.196, 10.464], [9.166, 0.846, 4.084], [0.129, 3.838, 1.142], [1.753, 9.38, 7.85], [5.616, 8.048, 6.382], [4.174, 2.518, 4.841], [4.55, 10.736, 8.139], [10.6, 1.581, 9.532], [1.774, 1.601, 7.291], [9.779, 3.687, 6.932], [9.663, 8.564, 1.967], [3.603, 4.661, 6.334], [0.875, 6.586, 1.522], [0.432, 0.859, 2.211], [2.569, 5.341, 3.522], [1.525, 6.263, 6.988], [8.355, 6.326, 2.63], [8.981, 8.873, 4.7], [0.922, 3.334, 4.307], [4.157, 6.106, 8.882], [1.518, 9.023, 2.807], [6.877, 9.249, 0.923], [6.934, 7.204, 9.382], [3.88, 10.445, 5.505], [1.379, 7.104, 9.701], [6.191, 1.619, 2.398], [9.8, 0.239, 7.096], [7.755, 2.358, 8.18], [2.069, 4.063, 9.603], [6.507, 0.242, 6.379], [3.702, 10.678, 2.441], [8.358, 1.755, 1.262], [6.095, 1.348, 10.45], [3.324, 7.824, 4.44], [9.325, 8.926, 10.076], [0.075, 6.532, 4.674], [6.88, 3.535, 5.235], [5.49, 5.809, 4.261], [4.133, 8.936, 10.495], [5.011, 2.584, 7.672], [8.441, 5.904, 5.555], [4.999, 3.921, 10.796], [1.193, 9.635, 0.03], [6.376, 4.315, 2.298], [6.26, 4.964, 7.489], [6.008, 8.55, 3.342], [9.824, 6.191, 10.674], [3.32, 3.176, 2.07], [8.963, 3.856, 3.448], [10.064, 8.049, 7.348], [8.039, 4.188, 10.788], [3.977, 6.904, 1.472], [0.965, 10.746, 4.841], [7.377, 10.122, 8.743]], "Sn": [[7.362, 5.079, 3.953], [0.016, 8.025, 0.243], [6.647, 2.996, 0.739], [6.33, 1.04, 8.445]], "Zn": [[2.188, 6.478, 5.238], [0.272, 1.587, 4.114], [3.403, 2.832, 0.122], [8.094, 5.872, 9.924], [5.178, 4.345, 8.974], [9.641, 2.055, 7.974], [2.699, 9.794, 4.171], [1.514, 2.258, 9.071], [2.703, 3.793, 4.883], [7.756, 8.219, 2.53], [9.455, 9.775, 8.422], [7.875, 3.985, 7.038], [10.298, 6.842, 2.861], [6.995, 0.309, 1.094], [9.217, 4.83, 1.43], [5.71, 6.823, 7.893], [1.983, 10.683, 1.46], [0.755, 5.202, 10.521], [4.362, 1.629, 3.073], [7.935, 2.12, 3.299], [3.47, 7.113, 10.337], [2.676, 5.105, 8.031], [0.912, 10.75, 6.758], [2.362, 7.273, 2.601], [1.516, 4.004, 2.441]]}}, "structure_relaxed_by_dft": {"cubic_cell_side_angstrom": 10.776, "positions_angstrom": {"Ga": [[7.408, 8.783, 9.972], [5.112, 7.513, 4.626], [5.131, 9.76, 6.564], [5.26, 3.84, 6.079], [9.476, 7.392, 5.691], [0.965, 7.648, 7.918]], "In": [[10.205, 4.52, 5.15], [10.45, 9.863, 3.312], [4.769, 8.946, 1.632], [10.271, 1.841, 0.656], [4.417, 4.994, 2.359], [2.812, 10.113, 9.432], [3.613, 1.4, 6.543], [8.292, 10.603, 5.644]], "O": [[2.571, 1.176, 10.43], [9.118, 0.847, 4.062], [0.134, 3.802, 1.121], [1.773, 9.313, 7.782], [5.618, 8.023, 6.361], [4.183, 2.53, 4.83], [4.51, 10.695, 8.101], [10.541, 1.505, 9.481], [1.737, 1.617, 7.238], [9.765, 3.7, 6.933], [9.619, 8.535, 1.952], [3.579, 4.68, 6.298], [0.868, 6.531, 1.504], [0.444, 0.862, 2.209], [2.566, 5.319, 3.493], [1.441, 6.176, 6.955], [8.318, 6.305, 2.615], [8.911, 8.844, 4.659], [0.922, 3.327, 4.3], [4.126, 6.06, 8.831], [1.507, 8.965, 2.771], [6.841, 9.199, 0.927], [6.882, 7.161, 9.344], [3.86, 10.433, 5.452], [1.386, 7.064, 9.661], [6.161, 1.605, 2.407], [9.752, 0.255, 7.042], [7.713, 2.367, 8.158], [2.063, 4.02, 9.58], [6.459, 0.29, 6.341], [3.698, 10.618, 2.422], [8.326, 1.737, 1.268], [6.057, 1.319, 10.416], [3.307, 7.791, 4.455], [9.284, 8.905, 10.036], [0.085, 6.534, 4.651], [6.889, 3.485, 5.188], [5.467, 5.744, 4.27], [4.132, 8.889, 10.434], [4.973, 2.597, 7.654], [8.4, 5.874, 5.545], [4.981, 3.911, 10.757], [1.188, 9.597, 0.007], [6.37, 4.293, 2.283], [6.236, 4.953, 7.423], [5.977, 8.514, 3.341], [9.765, 6.173, 10.618], [3.304, 3.142, 2.07], [8.973, 3.857, 3.437], [9.996, 8.035, 7.325], [8.023, 4.144, 10.723], [3.969, 6.864, 1.465], [0.967, 10.701, 4.806], [7.341, 10.084, 8.68]], "Sn": [[7.351, 5.055, 3.932], [0.015, 7.992, 0.245], [6.627, 2.968, 0.732], [6.292, 1.05, 8.416]], "Zn": [[2.215, 6.426, 5.249], [0.243, 1.598, 4.108], [3.38, 2.825, 0.118], [8.043, 5.824, 9.872], [5.145, 4.31, 8.917], [9.598, 2.058, 7.937], [2.682, 9.751, 4.133], [1.49, 2.231, 9.031], [2.696, 3.779, 4.855], [7.725, 8.194, 2.539], [9.418, 9.775, 8.397], [7.858, 3.99, 7.007], [10.253, 6.812, 2.846], [6.98, 0.293, 1.13], [9.18, 4.792, 1.424], [5.67, 6.799, 7.857], [1.994, 10.667, 1.425], [0.746, 5.179, 10.485], [4.341, 1.602, 3.074], [7.867, 2.142, 3.343], [3.452, 7.068, 10.289], [2.636, 5.06, 8.0], [0.904, 10.689, 6.718], [2.345, 7.22, 2.605], [1.5, 3.967, 2.433]]}}, "run_times": ["r²SCAN response to a field in our DFT code, 4 runs (97 to 104 atoms): 25 to 44 s each on one H100."]}